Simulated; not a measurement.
{"formula": "Ca3As2P", "space_group": "P-62m", "property": "Seebeck coefficient against doping and temperature", "of": {"carriers": "holes"}, "method": {"name": "Boltzmann equation at a constant relaxation time, on r²SCAN's bands with spin–orbit coupling and without rVV10", "program": "The DFT code and BoltzTraP2 26.3.1", "known_error": "In our tests on six undoped semimetals at 300 K, it had the wrong sign in four, and missed the measured coefficients by 9 to 177 μV/K. In later tests with the DFT code on ScAs and WSi₂, whose bands overlap by over 1 eV, it had the right signs, and missed their small coefficients by up to 7 μV/K. In our tests on 18 doped crystals with gaps under 1 eV in r²SCAN, it missed 76 measured coefficients by 24 μV/K in the median, and nine in ten by under 100."}, "notes": ["BoltzTraP2 interpolated the bands from 295 k-points that symmetry leaves distinct, and misses further points near the edges by about 1 meV.", "The undoped values hang on the gap, and the coefficient above all on the assumption that electrons and holes have the same relaxation time.", "Each mass is that of one parabolic band with as many holes and the same conductivity or Seebeck coefficient. Those are of the holes alone, and count the undoped crystal's own among them.", "The values without an axis are for grains of all orientations side by side.", "While one sign of carrier conducts, the coefficient depends on how the relaxation time changes with energy, and not on its length. The second set of values has scattering in proportion to the density of states, which in doped crystals missed measurements by more, nearly always falling short, and sometimes had the wrong sign.", "Doping only moves the Fermi level in the static crystal's bands, which is crude at 10²¹ per cm³. Phonon drag and polarons are left out, and whether the crystal can be so doped or so heated isn't calculated."], "caution": "Some of these results are doubtful; see the notes after them.", "structure": {"cell": {"a": 7.751, "c": 5.824}, "sites": [["Ca", "3f", 0.3063, 0, 0], ["Ca", "3g", 0.6519, 0, 0.5], ["As", "4h", "1/3", "2/3", 0.2181], ["P", "2e", 0, 0, 0.3051]], "relaxed_in": "r²SCAN+rVV10", "starting_structure": "a calculated one, made by putting other elements into a structure from the Materials Project or the Crystallography Open Database and relaxing it with the learned potential PET-OMat"}, "values": {"net_doping_per_cm3": [1e+18, 1e+19, 1e+20, 1e+21], "seebeck_coefficient_microvolt_per_K": {"300 K": [-143, 146, 87, 30], "600 K": [-164, -108, 134, 57], "900 K": [-152, -136, 49, 79]}, "seebeck_coefficient_with_scattering_by_density_of_states_microvolt_per_K": {"300 K": [-31, 123, 30, 10], "600 K": [-69, -31, 64, 18], "900 K": [-85, -74, 21, 25]}, "seebeck_coefficient_by_axis_microvolt_per_K": {"a": {"300 K": [235, 208, 86, 30], "600 K": [212, 219, 157, 55], "900 K": [219, 220, 195, 74]}, "c": {"300 K": [-257, 84, 88, 30], "600 K": [-245, -212, 108, 59], "900 K": [-224, -216, -51, 85]}}, "conductivity_over_relaxation_time_1e18_per_ohm_m_s": {"300 K": [0.41, 0.62, 4.9, 37], "600 K": [2.9, 2.6, 4.9, 36], "900 K": [7.3, 6.9, 6.7, 34]}, "conductivity_over_relaxation_time_by_axis_1e18_per_ohm_m_s": {"a": {"300 K": [0.14, 0.47, 4.0, 30], "600 K": [0.76, 0.94, 3.9, 29], "900 K": [1.8, 1.9, 4.1, 27]}, "c": {"300 K": [0.96, 0.93, 6.8, 51], "600 K": [7.1, 5.9, 7.1, 50], "900 K": [18, 17, 12, 49]}}, "undoped_seebeck_coefficient_microvolt_per_K": {"300 K": -193, "600 K": -169, "900 K": -154}, "undoped_seebeck_coefficient_with_scattering_by_density_of_states_microvolt_per_K": {"300 K": -76, "600 K": -73, "900 K": -86}, "undoped_seebeck_coefficient_by_axis_microvolt_per_K": {"a": {"300 K": 216, "600 K": 211, "900 K": 219}, "c": {"300 K": -285, "600 K": -247, "900 K": -225}}, "undoped_conductivity_over_relaxation_time_1e18_per_ohm_m_s": {"300 K": 0.45, "600 K": 2.9, "900 K": 7.3}, "undoped_conductivity_over_relaxation_time_by_axis_1e18_per_ohm_m_s": {"a": {"300 K": 0.12, "600 K": 0.74, "900 K": 1.8}, "c": {"300 K": 1.1, "600 K": 7.3, "900 K": 18}}, "undoped_carriers_of_each_sign_per_cm3": {"300 K": 2.2e+18, "600 K": 1.6e+19, "900 K": 4.3e+19}, "fermi_level_below_the_valence_band_top_eV": {"300 K": [-0.03, 0.01, 0.14, 0.43], "600 K": [-0.02, -0.01, 0.11, 0.42], "900 K": [-0.02, -0.01, 0.08, 0.4]}, "conductivity_mass_in_electron_masses": {"300 K": [0.51, 0.52, 0.57, 0.77], "600 K": [0.56, 0.57, 0.6, 0.78], "900 K": [0.62, 0.62, 0.64, 0.82]}, "seebeck_mass_in_electron_masses": {"300 K": [0.51, 0.52, 0.66, 0.99], "600 K": [0.63, 0.64, 0.72, 0.96], "900 K": [0.74, 0.75, 0.78, 0.93]}, "highest_power_factor_over_relaxation_time_1e10_W_per_m_K2_s": {"300 K": 4.1, "600 K": 14, "900 K": 24}, "doping_at_that_power_factor_per_cm3": {"300 K": 2e+20, "600 K": 4e+20, "900 K": 6e+20}, "seebeck_coefficient_at_that_power_factor_microvolt_per_K": {"300 K": 67, "600 K": 93, "900 K": 102}, "with_a_coefficient_of_at_least_100_microvolt_per_K": {"highest_power_factor_over_relaxation_time_1e10_W_per_m_K2_s": {"300 K": 3.4, "600 K": 13}, "doping_at_that_power_factor_per_cm3": {"300 K": 7e+19, "600 K": 3e+20}, "seebeck_coefficient_at_that_power_factor_microvolt_per_K": {"300 K": 101, "600 K": 101}}, "gap_of_these_bands_eV": 0.09}, "ground_state": {"method": "r²SCAN+rVV10", "program": "dft", "energy_above_hull_meV_per_atom": 0, "magnetic_order": "none"}, "notes_on_the_results": {"notes": ["The undoped crystal's own electrons and holes change the coefficient by 10 μV/K or more up to 10¹⁹ per cm³ at 300 K, up to 10²⁰ at 600 K and up to 10²⁰ at 900 K, and the second set's often at heavier doping and lower temperature too. Those values, of which some even have their sign reversed, hang on the gap, and on giving electrons and holes the same relaxation time. r²SCAN usually makes a gap too narrow. HSE06 gives these bands a gap of 0.37 eV.", "The bands have a gap of 0.09 eV, against a gap of 0.15 eV without spin–orbit coupling. A narrow gap or an overlap can change much with the method, and these results with it.", "Within 0.3 eV of their top, the valence bands have maxima at Γ (one valley) and at Γ (one valley, 0.13 eV lower).", "The highest power factor is sought among the dopings of 10¹⁷ to 10²¹ per cm³ that give the coefficient the carriers' own sign, and leave the Fermi level within 0.5 eV of the gap. At 300 and 600 K its coefficient is under 100 μV/K in size, so the carriers' own conduction of heat would leave a poor thermoelectric.", "The remaining notes are on the crystal's structure and ground state.", "In r²SCAN+rVV10, a gap as narrow as this crystal's is often half the real one, or less."]}, "run_times": {"this_property": ["r²SCAN single point, 2 runs (12 atoms): 12 s (36 k-points) and 19 s (175 k-points) on 4 vCPUs (AMD EPYC).", "r²SCAN single point with band energies (12 atoms, 96 k-points, bands at 65 k-points): 15 s on 16 vCPUs (AMD EPYC).", "r²SCAN single point with band energies (12 atoms, 96 k-points, bands at 22 k-points): 24 s on 4 vCPUs (AMD EPYC).", "r²SCAN+SOC single point with band energies, 4 runs (12 atoms, 80 k-points): from 22 s (bands at 20 k-points) to 98 s (bands at 94 k-points) on 16 vCPUs, summing to 3.8 min.", "BoltzTraP2, band interpolation and Boltzmann transport (12 atoms, 16 bands, 295 irreducible k-points): 13 s on 4 vCPUs (AMD EPYC).", "BoltzTraP2, band interpolation and search for valleys (12 atoms, 16 bands, 295 irreducible k-points): 9 s on 4 vCPUs (AMD EPYC).", "Together these used 70 vCPU-minutes."]}}